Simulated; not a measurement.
{"formula": "AgAuBr4", "space_group": "C2/c", "property": "spin–orbit splittings at the band edges", "method": {"name": "r²SCAN with spin–orbit coupling", "program": "our DFT code", "known_error": "In our tests on 11 semiconductors with no atom heavier than tellurium, r²SCAN's split-off energies were typically 5% under the measured ones (in Carrier and Wei, arXiv:cond-mat/0403409), while its gaps are usually too narrow, and its spin splittings have had only one test against measurement (Sakano et al., arXiv:1205.3005)."}, "notes": ["The bands, and so the gap, were made self-consistent with spin–orbit coupling, with no atom moved.", "The crystal has an inversion, which with time reversal keeps every level twofold, so no band's spins are split.", "Coordinates of k are in the reciprocal axes of the conventional cell.", "The remaining notes are on the crystal's structure and ground state.", "r²SCAN+rVV10 puts Cu's and Ag's filled d levels too high, so such a compound's gap is typically 1 to 2 eV too narrow, and can close."], "structure": {"cell": {"a": 13.212, "b": 4.137, "c": 13.594, "beta": 117.31}, "sites": [["Ag", "4e", 0, 0.4809, 0.25], ["Au", "4a", 0, 0, 0], ["Br", "8f", 0.1216, 0.0108, 0.4072], ["Br", "8f", 0.142, 0.3278, 0.6522]], "relaxed_in": "r²SCAN+rVV10", "starting_structure": "a guess, made by putting other elements into another crystal's structure, and relaxing or resizing it with learned potentials"}, "values": {"r²SCAN_gap_without_the_coupling_eV": 0.39, "r²SCAN_gap_with_the_coupling_eV": 0.4, "valence_top_at": "zone-boundary point k = (1, 0, 0)", "conduction_bottom_at": "zone-boundary point k = (1, 0, 0)", "valence_spin_splitting_meV": 0, "valence_spin_splitting_coefficient_α_eV_Å": 0, "conduction_spin_splitting_meV": 0, "conduction_spin_splitting_coefficient_α_eV_Å": 0}, "ground_state": {"method": "r²SCAN+rVV10", "program": "our DFT code", "energy_above_hull_meV_per_atom": 0, "magnetic_order": "none"}, "repeats": [{"of": "a study of the band edges with spin–orbit coupling", "report": ["VASP calculated the crystal again in r²SCAN with spin–orbit coupling, self-consistently and with no atom moved. VASP's levels were taken at the k-points of our DFT code's edges. The bands without the coupling are our DFT code's.", "Band gap with the coupling: 0.37 eV, direct, at the zone-boundary point k = (1, 0, 0). Here k is in the reciprocal axes of the conventional cell.", "Without the coupling, neither edge is a threefold level that lies clear of the other bands, so no split-off energy is given.", "The crystal has an inversion, which with time reversal keeps every level twofold, so no band's spins are split."]}], "notes_on_the_results": {"notes": ["Without the coupling, neither edge is a threefold level that lies clear of the other bands, so no split-off energy is given."]}, "run_times": {"this_property": ["Our DFT code, r²SCAN single point, 2 runs (12 atoms): 11 s (36 k-points) and 25 s (135 k-points) on 4 vCPUs (Intel Xeon).", "Our DFT code, r²SCAN single point with band energies (12 atoms, 100 k-points, bands at 127 k-points): 9 s on 16 vCPUs (AMD EPYC).", "Our DFT code, r²SCAN single point with band energies (12 atoms, 100 k-points, bands at 5 k-points): 24 s on 4 vCPUs (Intel Xeon).", "Our DFT code, r²SCAN+SOC single point with band energies (12 atoms, 54 k-points, with a search for the band edges over many further k-points): 14 s on 16 vCPUs (AMD EPYC).", "Together these used 10 vCPU-minutes."]}}